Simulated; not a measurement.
{"formula": "LiBi3S5", "space_group": "C2/m", "property": "spin–orbit splittings at the band edges", "method": {"name": "r²SCAN with spin–orbit coupling", "program": "dft", "known_error": "In our tests on 11 semiconductors with no atom heavier than tellurium, r²SCAN's split-off energies were typically 5% under the measured ones (in Carrier and Wei, arXiv:cond-mat/0403409), while its gaps are usually too narrow, and its spin splittings have had only one test against measurement (Sakano et al., arXiv:1205.3005)."}, "notes": ["The bands, and so the gap, were made self-consistent with spin–orbit coupling, with no atom moved.", "The crystal has an inversion, which with time reversal keeps every level twofold, so no band's spins are split.", "Coordinates of k are in the reciprocal axes of the conventional cell.", "The remaining notes are on the crystal's structure and ground state.", "Without spin–orbit coupling, the gap in r²SCAN of a compound of Pb, Bi or Po can be far wider than the real one, as it is in PbTe and Bi₂Te₃.", "With spin–orbit coupling a gap in r²SCAN is usually too narrow, so it needn't be nearer the real one than the gap without."], "structure": {"cell": {"a": 13.141, "b": 4.006, "c": 16.744, "beta": 94.5}, "sites": [["Li", "2a", 0, 0, 0], ["Li", "2d", 0, 0.5, 0.5], ["Bi", "4i", 0.0223, 0, 0.2814], ["Bi", "4i", 0.2395, 0, 0.6061], ["Bi", "4i", 0.2816, 0, 0.1054], ["S", "4i", 0.0725, 0, 0.8645], ["S", "4i", 0.1313, 0, 0.4477], ["S", "4i", 0.3447, 0, 0.7547], ["S", "4i", 0.3535, 0, 0.9666], ["S", "4i", 0.3995, 0, 0.3553]], "relaxed_in": "r²SCAN", "starting_structure": "a calculated one from the Open Quantum Materials Database"}, "values": {"r²SCAN_gap_without_the_coupling_eV": 1.52, "r²SCAN_gap_with_the_coupling_eV": 0.81, "valence_top_at": "near k = (0.83, 0, −0.17)", "conduction_bottom_at": "near k = (0.83, 0, −0.17)", "valence_spin_splitting_meV": 0, "valence_spin_splitting_coefficient_α_eV_Å": 0, "conduction_spin_splitting_meV": 0, "conduction_spin_splitting_coefficient_α_eV_Å": 0}, "ground_state": {"method": "r²SCAN", "program": "dft", "energy_above_hull_meV_per_atom": 0, "magnetic_order": "none"}, "notes_on_the_results": {"notes": ["Without the coupling, neither edge is a threefold level that lies clear of the other bands, so no split-off energy is given."]}, "run_times": {"this_property": ["r²SCAN+SOC single point with band energies (18 atoms, 24 k-points, with a search for the band edges over many further k-points): 21 s on 16 vCPUs (Intel Xeon)."]}}